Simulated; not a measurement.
{"formula": "CsZnH3", "space_group": "P2_1/c", "property": "band gap", "method": {"name": "HSE06, without phonons or spin–orbit coupling, but for the values that name the coupling", "program": "dft", "known_error": "In our tests on crystals other than halides to which it gave 4 to 6 eV, HSE06 missed 14 measured band gaps by 0.4 eV on average, nearly always too narrow, and 28 edges of absorption by as much, either way."}, "notes": ["Coordinates of k are in the reciprocal axes of the conventional cell."], "structure": {"cell": {"a": 6.742, "b": 5.517, "c": 12.015, "beta": 116.36}, "sites": [["Cs", "4e", 0.2255, 0.2459, 0.181], ["Zn", "4e", 0.3703, 0.6774, 0.968], ["H", "4e", 0.2746, 0.7348, 0.5614], ["H", "4e", 0.2759, 0.7302, 0.3277], ["H", "4e", 0.346, 0.1456, 0.461]], "relaxed_in": "r²SCAN", "starting_structure": "a calculated one from the Alexandria database"}, "values": {"band_gap_eV": 4.65, "gap_type": "direct", "valence_top_at": "zone-boundary point k = (0.5, 0, 0)", "conduction_bottom_at": "zone-boundary point k = (0.5, 0, 0)", "least_direct_gap_eV": 4.65, "band_gap_with_spin_orbit_eV": 4.65}, "ground_state": {"method": "r²SCAN", "program": "dft", "energy_above_hull_meV_per_atom": 0, "band_gap_eV": 3.97, "magnetic_order": "none"}, "notes_on_the_results": {"notes": ["Spin–orbit coupling doesn't change the gap in r²SCAN on this structure, and so is taken not to change HSE06's."]}, "run_times": {"this_property": ["HSE06 single point with band energies (20 atoms, 18 k-points, bands at 6 k-points): 16 s on 16 vCPUs (AMD EPYC).", "r²SCAN+SOC single point with band energies (20 atoms, 24 k-points, with a search for the band edges over many further k-points): 12 s on 16 vCPUs (AMD EPYC).", "Together these used 7.5 vCPU-minutes.", "Of these, the runs added for a study of the band edges with spin–orbit coupling (methods run: r²SCAN+SOC) used 3.2 vCPU-minutes.", "A calculation may also rest on runs that weren't added for it."]}}